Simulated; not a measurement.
{"formula": "Y2MgGe2", "space_group": "P4/mbm", "property": "orbital make-up of the electronic states", "method": {"name": "r²SCAN, with Löwdin's projections of the states", "program": "our DFT code", "known_error": "In our tests on 61 crystals, our DFT code and VASP agreed within 0.05 eV on a centre and 1 point on a share nine times in ten, but another choice of orbitals often changes a share by 10 to 60% of itself, and typically moves a centre by 0.1 eV, or by 0.3 for an early metal's d and 0.7 for a metal's p."}, "notes": ["Our DFT code projects the states on free atoms' orbitals, made orthogonal by Löwdin's method, and our own script averages over energy, so counts and shares are approximate.", "A shell's centre is the mean energy of the middle 80% of its filled states, over all its element's atoms, and its marks are the means around their 10% and 90% points. Its count includes its share of the bonds, so a formally empty shell has one too.", "Energies are from the Fermi level, and states are counted down to −17 eV. A shell may have gaps between its marks, so its centre is a mean and needn't be a level. Weight in a distant band can pull a mark far out, and the centre too.", "Densities of states are of both spins, and are converged to about 5%, except beside narrow peaks and in dips. Those at the Fermi level are averaged over about 0.1 eV, so beside a steep edge they take in its tail.", "The rest of the states lies in shells that aren't named, such as most elements' outer s, or in no orbital, as between the atoms. Most metals' empty p shells aren't projected on, so their neighbours' counts and shares take in part of that weight.", "The d shell of Y is wide enough to take in part of the neighbours' states, so its weight in the filled states and at the Fermi level can be too high."], "structure": {"cell": {"a": 7.264, "c": 4.242}, "sites": [["Y", "4g", 0.178, 0.678, 0], ["Mg", "2b", 0, 0, 0.5], ["Ge", "4h", 0.3775, 0.8775, 0.5]], "relaxed_in": "r²SCAN", "starting_structure": "a calculated one from the Materials Project"}, "values": {"filled_shells": {"Y 4d": {"electrons_per_atom": 2.2, "centre_eV": -2.11, "lower_mark_eV": -6.8, "upper_mark_eV": -0.5}, "Ge 4s": {"electrons_per_atom": 1.4, "centre_eV": -8.81, "lower_mark_eV": -10.3, "upper_mark_eV": -5.8}, "Ge 4p": {"electrons_per_atom": 3.3, "centre_eV": -2.67, "lower_mark_eV": -5.2, "upper_mark_eV": -1.0}}, "states_at_the_fermi_level_per_eV_per_atom": 0.25, "mean_states_per_eV_per_atom_in_ranges_from_the_fermi_level": {"−1.5 to 0 eV": 0.47, "−0.3 to 0 eV": 0.24, "0 to 0.3 eV": 0.26, "0 to 1.5 eV": 0.42}, "shares_at_the_fermi_level_percent": {"Y 4d": 69, "Ge 4p": 20, "the rest": 10}, "states_at_the_fermi_level_per_eV_per_atom_of_its_element": {"Y 4d": 0.43, "Ge 4s": 0.003, "Ge 4p": 0.13}}, "ground_state": {"method": "r²SCAN", "program": "our DFT code", "energy_above_hull_meV_per_atom": 0, "magnetic_order": "none"}, "notes_on_the_results": {"notes": ["Within 1.5 eV of the Fermi level the density of states, per eV and atom and averaged over about 0.1 eV, is highest (0.88) at +1.45 eV. Within 1.5 eV of the Fermi level it is lowest (0.22) at +0.40 eV."]}, "run_times": {"this_property": ["Our DFT code, r²SCAN single point with density of states (10 atoms, 225 k-points, 1,296-point k-mesh for the density of states): 9 s on 16 vCPUs (AMD EPYC)."]}}